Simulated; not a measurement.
{"formula": "Ag2AuNpCl8", "space_group": "P-1", "property": "effective masses", "method": {"name": "r²SCAN+rVV10 without spin–orbit coupling or phonons, as the bare bands' conductivity masses, averaged over each edge's carriers at 300 K", "program": "The DFT code and BoltzTraP2 26.3.1"}, "notes": ["A carrier's mass is the harmonic mean over directions.", "The distance to the next band is the least at one k-point, among the states within 0.1 eV of the edge.", "The moments are held in their order, which a real crystal may have lost at 300 K. Another order, even of nearly the same energy, can halve or double a heavy mass.", "Values are capped at 50 mₑ. A heavier mass is only rough, and the interpolation's noise can make it far too light.", "In reality an actinide's 5f bands are much changed by spin–orbit coupling and by correlation, which are left out, so the figures for any edge that is made of them are only a rough guide.", "The remaining notes are on the crystal's structure and ground state.", "A partly filled 5f shell has several states in r²SCAN, and a calculation can end in one that is up to 0.1 eV per atom above the lowest, with another gap and another ranking of the magnetic orders.", "The ground state's moments on neptunium are the spins alone, without the orbital moments that spin–orbit coupling brings. The real moments on neptunium, and their order, may be quite different, or they may vanish.", "r²SCAN puts the filled 5f levels of neptunium too high and the empty ones too low, so the real gap may be much wider than r²SCAN's, as it was by 1.5 to 2 eV in our tests of three dioxides.", "The ground state leaves out spin–orbit coupling, which may narrow its gap.", "r²SCAN+rVV10 can choose the wrong magnetic order, or give one to a crystal that really has none."], "caution": "Some of these results are doubtful; see the notes after them.", "values": {"electron_mass_mₑ": 11, "electron_masses_by_direction_mₑ": {"along [01−1]": 3.8, "at 18° from [1−10]": "over 50", "at 10° from [111]": "over 50"}, "electron_density_of_states_mass_mₑ": 11, "effective_density_of_conduction_states_at_300_K_per_cm3": 9e+20, "distance_to_the_next_conduction_band_of_its_spin_eV": 0.47, "hole_mass_mₑ": 11, "hole_masses_by_direction_mₑ": {"at 6° from [01−1]": 5.0, "at 25° from [1−10]": 18, "at 10° from [111]": "over 50"}, "hole_density_of_states_mass_mₑ": 7.5, "effective_density_of_valence_states_at_300_K_per_cm3": 5.2e+20, "distance_to_the_next_valence_band_of_its_spin_eV": 0.36}, "structure": {"cell": {"a": 6.436, "b": 7.011, "c": 8.583, "alpha": 63.47, "beta": 73.58, "gamma": 62.85}, "sites": [["Ag", "2i", 0.4003, 0.525, 0.8034], ["Au", "1a", 0, 0, 0], ["Np", "1g", 0, 0.5, 0.5], ["Cl", "2i", 0.0616, 0.8945, 0.3105], ["Cl", "2i", -0.0048, 0.5415, 0.7883], ["Cl", "2i", 0.4094, 0.8205, 0.9323], ["Cl", "2i", 0.4467, 0.2666, 0.5027]], "relaxed_in": "r²SCAN+rVV10", "starting_structure": "a calculated one from the Alexandria database"}, "ground_state": {"method": "r²SCAN+rVV10", "program": "dft", "energy_above_hull_meV_per_atom": 46, "magnetic_order": "antiferromagnetic"}, "notes_on_the_results": {"notes": ["Electrons: 3.76 mₑ along [01−1], 160 at 18° from [1−10] and 650 at 10° from [111], with a harmonic mean of 10.9. Their density-of-states mass, with all bands and valleys, is 10.9 mₑ. At the edge's own wavevector, the next band of its spin lies 0.54 eV higher. Among the states within 0.1 eV of the edge, that vertical distance falls to about 0.47 eV.", "Holes: 4.95 mₑ at 6° from [01−1], 18.4 at 25° from [1−10] and 92 at 10° from [111], with a harmonic mean of 11.2. Their density-of-states mass, with all bands and valleys, is 7.55 mₑ. At the edge's own wavevector, the next band of its spin lies 0.41 eV lower. Among the states within 0.1 eV of the edge, that vertical distance falls to about 0.36 eV.", "The gap of these bands, 0.67 eV, is well under HSE06's, 1.57, so their edges may be other states than the real ones, or have other shapes.", "The magnetic cell is twice as large as the crystal's primitive cell. That folds the bands, so the next band can be the same one, brought from another wavevector.", "The remaining notes are on the crystal's structure and ground state.", "The crystal's relaxation moved far from the starting structure.", "A further run with spin–orbit coupling ended with markedly other moments than the ground state's, which may or may not be the coupling's doing."], "on_the_method": {"known_error": "We have no test on magnets or on bands as narrow as its electrons' and holes', whose masses depend strongly on the functional, and whose real carriers often hop as small polarons."}}, "run_times": {"this_property": ["r²SCAN+rVV10 single point with band energies, 7 runs (24 atoms, 72 k-points, spin-polarised): from 2.8 min (bands at 149 k-points) to 5.8 min (bands at 160 k-points) on 16 vCPUs, summing to 30 min.", "BoltzTraP2, band interpolation and Boltzmann transport (24 atoms, 6 bands, 309 irreducible k-points): 2 s on 4 vCPUs (AMD EPYC).", "Together these used 8.0 vCPU-hours."]}}